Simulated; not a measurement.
{"formula": "La2Ga3Al2", "space_group": "Cmcm", "property": "Bader charges", "method": {"name": "r²SCAN, with Bader's analysis of the density", "program": "our DFT code", "known_error": "In our tests on over 100 crystals, our DFT code's and VASP's mean charges of an element differed by 0.01 e in the median, and by about 0.3 e at most, in perchlorates, where our DFT code's match a calculation with all the electrons."}, "notes": ["Sites are numbered by element in the order of the structure's list, and are given only where an element's atoms differ by 0.05 e or more.", "A Bader charge is not an oxidation state: in a salt it's usually smaller, and in an alloy it also counts how the atoms share the space.", "Our own script averages the atoms' charges, and gives any maximum of the density on a bond between two like atoms of a non-metal or metalloid to those atoms.", "Electrons between the atoms, as in an electride, count as an atom's unless the density has a maximum there."], "values": {"mean_charges_e": {"La": 1.34, "Ga": -1.12, "Al": 0.34}, "charges_of_unlike_sites_e": {"La1": 1.38, "La2": 1.29}, "mean_basin_volumes_Å3": {"La": 23.8, "Ga": 25.2, "Al": 17.6}}, "structure": {"cell": {"a": 4.483, "b": 19.412, "c": 7.274}, "sites": [["La", "4c", 0, 0.0528, 0.25], ["La", "4c", 0, 0.8381, 0.25], ["Ga", "4c", 0, 0.2202, 0.25], ["Ga", "8f", 0, 0.4437, 0.0791], ["Al", "8f", 0, 0.3269, 0.5698]], "relaxed_in": "r²SCAN", "starting_structure": "a calculated one from the Alexandria database"}, "ground_state": {"method": "r²SCAN", "program": "our DFT code", "energy_above_hull_meV_per_atom": 91, "magnetic_order": "none"}, "run_times": {"this_property": ["Our DFT code, r²SCAN single point with Bader charges (14 atoms, 320 k-points): 17 s on 16 vCPUs (AMD EPYC)."]}}